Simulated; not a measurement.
{"formula": "Ti5Mn4Ga", "space_group": "P4/mmm", "property": "magnetocrystalline anisotropy and orbital moments", "method": {"name": "r²SCAN with spin–orbit coupling, in the projected form, by second variation, summed by tetrahedra", "program": "dft", "known_error": "On 20 ferromagnetic metals in our tests, given their measured structures and orders, it had the measured easy direction for 16 and the anisotropy constant within a factor of two for 10, but another order can reverse its sign. r²SCAN has no unique form for spins that can tilt. On 60 random magnets with small cells, in the DFT code but with smearing, older PAW data and coarser k-meshes, the spin–orbit part in its multicollinear form, which we trust less, differed from the projected form's by a median of 21%, and had the other sign for 6. In the projected form, second variation came within 10% of self-consistent runs for 56 of the 58 of those that had both."}, "notes": ["The anisotropy is for 0 K, and includes the dipolar energy. We haven't tested the orbital moments against measurements.", "An element's sites are numbered as they come in the structure.", "The remaining notes are on the crystal's structure and ground state.", "r²SCAN can give a metal moments that are too large, or that the real one lacks, and can choose the wrong order."], "caution": "The crystal's structure or ground state is in some doubt; see the notes after the results.", "values": {"anisotropy_constant_MJ_per_m3": -0.028, "anisotropy_energy_meV_per_magnetic_atom": -0.012, "easy_plane_at_right_angles_to": "c", "direction_is_clear_of_the_k_point_error": true, "spin_magnetisation_T": 0.19, "orbital_moments_μB": {"spins along c": {"Ti1": -0.011, "Ti2": -0.008, "Ti3": -0.004, "Mn1": 0.01, "Mn2": 0.009}, "spins along a": {"Ti1": -0.011, "Ti2": -0.008, "Ti3": -0.003, "Mn1": 0.01, "Mn2": 0.006}}}, "structure": {"cell": {"a": 3.04, "c": 15.146}, "sites": [["Ti", "1a", 0, 0, 0], ["Ti", "2g", 0, 0, 0.2037], ["Ti", "2g", 0, 0, 0.3896], ["Mn", "2h", 0.5, 0.5, 0.0989], ["Mn", "2h", 0.5, 0.5, 0.3011], ["Ga", "1d", 0.5, 0.5, 0.5]], "relaxed_in": "r²SCAN", "starting_structure": "a calculated one from the Alexandria database"}, "ground_state": {"method": "r²SCAN", "program": "dft", "energy_above_hull_meV_per_atom": null, "magnetic_order": "ferrimagnetic", "kind_of_order_is_decided_in_this_method": false}, "notes_on_the_results": {"notes": ["Spin–orbit coupling is added to the collinear state by second variation. In r²SCAN the spin moments within atomic spheres are Ti1 −0.93, Ti2 −0.59, Ti3 −0.18, Mn1 2.43, Mn2 0.48 μB. The magnetic atoms are taken to be those of Mn1.", "The spins lie in the plane at right angles to c. Along c they cost 0.0122 meV per magnetic atom more, so K = −0.0280 MJ/m³, to within about 0.0082 from the k-points and how they are summed.", "In meV per magnetic atom, the energy along a less that along c is made of +0.0120 from spin–orbit coupling in second variation with smearing, −0.0071 from removing the smearing and −0.0171 from the dipolar fields between the atoms (without a sample's shape). Half the change in each element's spin–orbit energy is Ti +0.0010, Mn +0.0117, Ga −0.0003. That splits what two elements cause together equally between them, and would add up to the first part if second order were exact. The shares leave out what removing the smearing adds, so they are at best a rough guide to which element causes the anisotropy.", "Orbital moments are means over a site's atoms, projected on orthogonalised (Löwdin) atomic orbitals, in second variation, and positive where parallel to the atom's spin.", "The anisotropy field 2|K|/M would be 0.362 T, but no field, magnetic hardness or energy product is given as a value where μ₀M is under 0.2 T.", "The dipolar part is summed over the spin density of the run without spin–orbit coupling. It leaves out each atom's field on itself, taking an atom to be all the points that lie nearest to it. With touching spheres as the atoms, it would be −0.0162 meV per magnetic atom, in place of −0.0171.", "In its projected form, r²SCAN sees the spin density only along the direction that is being tested, so a tilt of the spins away from that direction has no exchange field.", "The finest k-mesh has 2,304 points. The directions' energies are summed on it by tetrahedra, which have no smearing but converge more slowly with the k-mesh. The density, the spin and orbital moments and the elements' shares have a Gaussian smearing of 0.1 eV. The PAW data and the cutoff, of 528 eV, are the defaults of the DFT code.", "The remaining notes are on the crystal's structure and ground state.", "The magnetic order is undecided, since the lowest states are too close to rank with confidence.", "The energy above the hull isn't given."]}, "run_times": {"this_property": ["r²SCAN single point (10 atoms, 288 k-points, spin-polarised): 42 s on 4 vCPUs (Intel Xeon).", "NumPy and SciPy, dipolar sum over the spin density: 8 s on 4 vCPUs (Intel Xeon).", "r²SCAN single point with force-theorem magnetic anisotropy, continued from the converged state (10 atoms, 288 k-points, 2,304-point k-mesh for the non-self-consistent bands, spin-polarised): 5.9 min on 4 vCPUs (Intel Xeon).", "Together these used 27 vCPU-minutes."]}}